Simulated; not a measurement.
{"formula": "CaO2", "space_group": "Pna2_1", "property": "Seebeck coefficient against doping and temperature", "of": {"carriers": "electrons"}, "method": {"name": "Boltzmann equation at a constant relaxation time, on HSE06's bands with spin–orbit coupling, as our own script fitted them to its levels and r²SCAN's", "program": "The DFT code and BoltzTraP2 26.3.1", "known_error": "In our only tests with gaps over 1 eV in r²SCAN, on three oxides and TiCoSb, whose gaps reach 2.2 eV, it fell short of all 14 measured coefficients, typically by a third."}, "notes": ["BoltzTraP2 interpolated the bands from 401 k-points that symmetry leaves distinct, and misses further points near the edges by about 2 meV.", "Each mass is that of one parabolic band with as many electrons and the same conductivity or Seebeck coefficient.", "The values without an axis are for grains of all orientations side by side.", "While one sign of carrier conducts, the coefficient depends on how the relaxation time changes with energy, and not on its length. The second set of values has scattering in proportion to the density of states, which in doped crystals missed measurements by more, nearly always falling short, and sometimes had the wrong sign.", "Doping only moves the Fermi level in the static crystal's bands, which is crude at 10²¹ per cm³. Phonon drag and polarons are left out, and whether the crystal can be so doped or so heated isn't calculated.", "The remaining notes are on the crystal's structure and ground state.", "The gap in r²SCAN is typically 20 to 30% too narrow, by our tests."], "caution": "Some of these results are doubtful; see the notes after them.", "values": {"net_doping_per_cm3": [1e+18, 1e+19, 1e+20, 1e+21], "seebeck_coefficient_microvolt_per_K": {"300 K": [-734, -536, -340, -162], "600 K": [-818, -620, -422, -227], "900 K": [-853, -655, -456, -259]}, "seebeck_coefficient_with_scattering_by_density_of_states_microvolt_per_K": {"300 K": [-657, -459, -266, -104], "600 K": [-768, -570, -373, -188], "900 K": [-825, -627, -429, -237]}, "seebeck_coefficient_by_axis_microvolt_per_K": {"a": {"300 K": [-717, -518, -322, -139], "600 K": [-787, -588, -390, -194], "900 K": [-825, -626, -428, -231]}, "b": {"300 K": [-707, -509, -314, -136], "600 K": [-798, -599, -402, -210], "900 K": [-850, -652, -454, -259]}, "c": {"300 K": [-745, -547, -351, -172], "600 K": [-828, -630, -432, -237], "900 K": [-859, -661, -462, -264]}}, "conductivity_over_relaxation_time_1e18_per_ohm_m_s": {"300 K": [0.014, 0.14, 1.3, 12], "600 K": [0.011, 0.11, 1.1, 10], "900 K": [0.0091, 0.091, 0.91, 8.8]}, "conductivity_over_relaxation_time_by_axis_1e18_per_ohm_m_s": {"a": {"300 K": [0.0083, 0.083, 0.82, 7.1], "600 K": [0.0054, 0.054, 0.54, 4.8], "900 K": [0.004, 0.04, 0.39, 3.6]}, "b": {"300 K": [0.0058, 0.058, 0.56, 4.6], "600 K": [0.0038, 0.038, 0.37, 3.4], "900 K": [0.003, 0.03, 0.3, 2.8]}, "c": {"300 K": [0.027, 0.27, 2.6, 25], "600 K": [0.023, 0.23, 2.3, 23], "900 K": [0.02, 0.2, 2.0, 20]}}, "fermi_level_above_the_conduction_band_bottom_eV": {"300 K": [-0.15, -0.09, -0.03, 0.04], "600 K": [-0.37, -0.25, -0.13, 0.0], "900 K": [-0.61, -0.43, -0.25, -0.06]}, "conductivity_mass_in_electron_masses": {"300 K": [2.1, 2.1, 2.1, 2.3], "600 K": [2.6, 2.6, 2.6, 2.7], "900 K": [3.1, 3.1, 3.1, 3.2]}, "seebeck_mass_in_electron_masses": {"300 K": [6.4, 6.4, 6.5, 6.8], "600 K": [6.2, 6.2, 6.2, 6.0], "900 K": [5.4, 5.4, 5.4, 5.2]}, "highest_power_factor_over_relaxation_time_1e10_W_per_m_K2_s": {"300 K": 32, "600 K": 53, "900 K": 59}, "doping_at_that_power_factor_per_cm3": {"300 K": 1e+21, "600 K": 1e+21, "900 K": 1e+21}, "seebeck_coefficient_at_that_power_factor_microvolt_per_K": {"300 K": -162, "600 K": -227, "900 K": -259}, "gap_of_these_bands_eV": 5.81}, "structure": {"cell": {"a": 7.035, "b": 3.581, "c": 5.908}, "sites": [["Ca", "4a", 0.1264, 0.1534, 0], ["O", "4a", 0.081, 0.3492, 0.3933], ["O", "4a", 0.1653, 0.1592, 0.5946]], "relaxed_in": "r²SCAN", "starting_structure": "a calculated one from the Open Quantum Materials Database"}, "ground_state": {"method": "r²SCAN", "program": "dft", "energy_above_hull_meV_per_atom": 0, "magnetic_order": "none"}, "notes_on_the_results": {"notes": ["The bands are r²SCAN's, corrected by a fit to HSE06's own levels at 54 k-points. Near the edges the fit misses a point that is left out of it by about 8 meV, on average.", "The bands have a gap of 5.81 eV, against a gap of 4.21 eV in r²SCAN with spin–orbit coupling.", "Within 0.3 eV of their bottom, the conduction bands have minima at a point near k = (0.5, 0.27, 0.35) (4 valleys), at the zone-boundary point k = (0.5, 0.5, 0.5) (one valley, in one spin–orbit branch, 0.08 eV higher), at a point near k = (0.03, 0, 0.4) (2 valleys, in one spin–orbit branch, 0.11 eV higher) and at a point near k = (0.5, 0, 0.33) (2 valleys, in one spin–orbit branch, 0.20 eV higher). Here k is in the reciprocal axes of the conventional cell. Near the valence band's top the fit misses one of HSE06's own levels by 42 meV. Valleys with a barrier of under 15 meV between them count as one. Where the coupling parts the spins, a valley that is named for a point may lie beside it.", "The highest power factor is sought among the dopings of 10¹⁷ to 10²¹ per cm³ that give the coefficient the carriers' own sign, and leave the Fermi level within 0.5 eV of the gap. At 300, 600 and 900 K it is still rising at one of those limits."]}, "run_times": {"this_property": ["r²SCAN+SOC single point with band energies, 7 runs (12 atoms, 60 k-points): from 12 s (bands at 12 k-points) to 61 s (bands at 101 k-points) on 16 vCPUs (Intel Xeon), summing to 3.7 min.", "Gaussian-process model of a hybrid's correction to the bands, 4 runs: 3 to 5 s each on 4 vCPUs (AMD EPYC), summing to 15 s.", "HSE06+SOC single point with band energies, 3 runs (12 atoms, 45 k-points, light settings): from 98 s (bands at 12 k-points) to 4.0 min (bands at 18 k-points) on 16 vCPUs (Intel Xeon), summing to 7.8 min.", "BoltzTraP2, band interpolation and Boltzmann transport (12 atoms, 24 bands, 401 irreducible k-points): 10 s on 4 vCPUs (AMD EPYC).", "BoltzTraP2, band interpolation and search for valleys (12 atoms, 24 bands, 401 irreducible k-points): 4 s on 4 vCPUs (AMD EPYC).", "Together these used 3.1 vCPU-hours."]}}